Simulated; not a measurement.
{"formula": "Li2Cu2F5", "space_group": "P2_1/m", "property": "relaxed structure and formation energy", "method": {"name": "r²SCAN", "program": "dft", "known_error": "On oxides and halides in our tests, it missed measured formation enthalpies by 0.07 eV per atom and volumes by 1% on average. Its competing phases and elements may have used any of our builds. Put on one zero, their energies agreed within 0.13 meV per atom in nine of ten, but about one magnetic run in fifty ended in another state."}, "notes": ["The hull is built from a list of measured and predicted phases of these elements, in the same method. Most of those were relaxed by a learned potential and then loosely by DFT, which in a few left the potential's cell as it was.", "In our tests the cohesive energies of 22 transition metals missed by 0.4 eV per atom on average, and a compound carries its elements' errors in proportion.", "A label such as Li1 counts that element's sites, in the structure's order.", "The formation energy is relative to bcc Li, fcc Cu and F₂ molecules.", "Without a U, r²SCAN can turn an insulating oxide or halide with moments into a metal.", "r²SCAN can give a metal moments that are too large, or that the real one lacks, and can choose the wrong order."], "caution": "Some of these results are doubtful; see the notes after them.", "structure": {"cell": {"a": 6.901, "b": 2.958, "c": 9.311, "beta": 91.54}, "sites": [["Li", "2e", 0.0922, 0.25, 0.1194], ["Li", "2e", 0.6552, 0.25, 0.672], ["Cu", "2e", 0.1187, 0.25, 0.5922], ["Cu", "2e", 0.5977, 0.25, 0.1004], ["F", "2e", 0.301, 0.25, 0.4563], ["F", "2e", 0.3323, 0.25, 0.7468], ["F", "2e", 0.3599, 0.25, 0.1813], ["F", "2e", 0.8386, 0.25, 0.02], ["F", "2e", 0.9398, 0.25, 0.7331]], "relaxed_in": "r²SCAN", "before_relaxation": {"source": "a calculated one from the Alexandria database", "space_group": "P2_1/m", "cell": {"a": 7.019, "b": 3.03, "c": 9.48, "beta": 90.73}, "sites": [["Li", "2e", 0.091, 0.25, 0.1193], ["Li", "2e", 0.6545, 0.25, 0.6739], ["Cu", "2e", 0.1232, 0.25, 0.5939], ["Cu", "2e", 0.5991, 0.25, 0.1012], ["F", "2e", 0.3013, 0.25, 0.4546], ["F", "2e", 0.3371, 0.25, 0.7456], ["F", "2e", 0.359, 0.25, 0.1798], ["F", "2e", 0.8398, 0.25, 0.02], ["F", "2e", 0.9422, 0.25, 0.7338]]}}, "values": {"formation_energy_eV_per_atom": -2.246, "energy_above_hull_meV_per_atom": 80, "cohesive_energy_eV_per_atom": 3.95, "band_gap_eV": 0.0, "states_at_fermi_level_per_eV_per_atom": 0.12, "unenhanced_sommerfeld_coefficient_mJ_per_K2_per_mol_of_atoms": 0.29, "density_g_per_cm3": 4.12, "volume_Å3_per_atom": 10.55, "magnetic_order": "ferromagnetic", "kind_of_order_is_decided_in_this_method": false, "net_moment_μB_per_formula_unit": 1.0, "dimensions_of_bonding": 3, "is_polar": false, "nearest_neighbours_Å": {"Cu–F": 1.81, "Li–F": 1.92}, "neighbours": {"Li1": "6 F (1 at 1.92, 1 at 1.96 and 4 at 2.03 Å) [LiF₆ octahedron, angles 85 to 102°]", "Li2": "6 F (5 at 1.93 to 2.03 and 1 at 2.35 Å)", "Cu1": "3 F (1 at 1.81, 1 at 1.83 and 1 at 2.03 Å) and 2 Cu at 2.77 Å [CuF₃, flat, with angles of 89 and 178°]", "Cu2": "4 F (1 at 1.82, 1 at 1.84 and 2 at 2.10 Å, the nearest two 180° apart) and 2 Cu at 2.71 Å [CuF₄, with angles of 85, 90, 95 and 180°]", "F1": "1 Cu at 1.81 Å and 2 Li at 1.93 Å", "F2": "3 Cu (1 at 2.03 and 2 at 2.10 Å) and 1 Li at 2.35 Å", "F3, F4 and F5": "1 Cu at 1.82 to 1.84 Å and 3 Li at 1.92 to 2.03 Å"}, "shortest_distances_of_other_pairs_Å": {"Li–Li": 2.93, "Li–Cu": 3.15}, "lowest_mixture_of_other_formulas": [{"formula": "CuF2", "space_group": "P2_1/c", "share_of_atoms": 0.5, "formation_energy_eV_per_atom": -1.833, "structure_is_from": "the Materials Project"}, {"formula": "LiF", "space_group": "Fm-3m", "share_of_atoms": 0.444, "formation_energy_eV_per_atom": -3.171, "structure_is_from": "the Materials Project"}, {"formula": "Cu", "share_of_atoms": 0.056}], "energy_above_that_mixture_meV_per_atom": 80}, "notes_on_the_results": {"notes": ["DFT reaches this structure both by itself and after a learned potential has taken the relaxation's first steps. No distortion of lower symmetry was looked for, except any that an order of spins or orbitals brings, so the crystal may be unstable against one.", "The states at the Fermi level are averaged over about 0.1 eV. Its bands overlap so little that this average may be what gives it most of them, so they and the Sommerfeld coefficient are only rough.", "Through its 6 F, Li1 shares edges with 6 Li, and corners with 6 Cu. Through its 6 F, Li2 shares edges with 4 Li and 2 Cu, and corners with 4 Cu. Through its 3 F, Cu1 shares corners with 6 Li and 2 Cu (Cu–F–Cu 129°). Through its 4 F, Cu2 shares edges with 2 Li, and corners with 4 Li and 4 Cu (Cu–F–Cu 90 to 129°).", "Another structure of this formula, one from the Materials Project in space group P-1, is level with the crystal, and has nearly the same volume.", "The magnetic order is undecided, since the lowest states are too close to rank with confidence.", "It has no gap, as the valence and conduction bands overlap, by at least 0.19 eV."]}, "run_times": {"relaxation_and_ground_state": ["The learned potential PET-MAD, first guess at the structure, which DFT may not use (18 atoms): 11 s on 4 vCPUs (AMD EPYC).", "r²SCAN single point, 3 runs (18 atoms): from 9 s (144 k-points, light settings) to 11 s (48 k-points, spin-polarised) on 4 vCPUs (Intel Xeon), summing to 31 s.", "r²SCAN single point, 34 runs (spin-polarised): from 11 s (18 atoms, 144 k-points, light settings) to 3.9 min (72 atoms, 144 k-points) on 16 vCPUs (Intel Xeon), summing to 21 min.", "r²SCAN relaxation, 5 runs (spin-polarised): from 24 s (18 atoms, 192 k-points, 7 steps) to 2.5 min (72 atoms, 36 k-points, 11 steps) on 16 vCPUs (Intel Xeon), summing to 6.2 min.", "r²SCAN single point (18 atoms, 144 k-points, spin-polarised, light settings): 47 s on 16 vCPUs (Intel Xeon).", "r²SCAN single point with band energies, 4 runs (18 atoms, 576 k-points, spin-polarised): from 32 s (bands at 15 k-points) to 77 s (bands at 324 k-points) on 16 vCPUs (Intel Xeon), summing to 3.7 min.", "Together these used 8.5 vCPU-hours."]}}